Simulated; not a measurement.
{"series": "dissociative adsorption, as the face changes (reaction: GeCl₄(g) → GeCl₃* + Cl*; crystal: Ge; cover of the other sites: H)", "what_changes": "the face", "about": "These values are gathered from the members' own records, and the series may have further members that aren't given here. A pair of members is compared in the methods that have both. The methods disagree on it if two put it in opposite orders, each by more than any stated margin, and it's otherwise too close to tell if one is within that margin. Signs are counted likewise. A percentage is null where the mean size is within the margin. Agreement between methods doesn't show that they're right.", "quantities": [{"quantity": "the barrier from the lowest earlier minimum on the surface to the saddle, in eV", "methods_and_checks": ["Plane-wave PAW DFT on slabs in the DFT code, with no zero-point terms. A learned potential proposed the structures, r²SCAN+rVV10 converged them, and any other method is a single point on those. This sort of step missed our check against measurements. Against 3 measured activation energies of hydrides' and HCl's sticking on Si(001) and Ge(001), with zero-point terms added and the lowest of our mechanisms for each, r²SCAN+rVV10 was off by 0.33 eV on average (98% of their mean size), and too low in each. On the same structures the error was 0.26 eV (77%) in HSE06-D3(BJ), 0.21 eV (62%) in rev-vdW-DF2, 0.19 eV (57%) in RPBE. An apparent activation energy of sticking is only a rough measure of the saddle's energy from the gas. RPBE has no dispersion term, so can put a state that dispersion binds, as it does a large adsorbed molecule, far too high. The methods' agreement is therefore also counted without it. A value “on a cluster” is a hybrid's on the slab, corrected to the named method on a cluster that is cut from it, and so isn't independent of that hybrid's."], "members": [{"member": "(001)-2×1, at the two atoms of one dimer (bare Ge and bare Ge)", "r²SCAN+rVV10": 0.21, "HSE06-D3(BJ)": 0.25, "rev-vdW-DF2": 0.19, "RPBE": 0.17, "ωB97M-V on a cluster": 0.32}, {"member": "(110), at two bonded surface atoms (bare Ge and bare Ge)", "r²SCAN+rVV10": 0.25, "HSE06-D3(BJ)": 0.29, "rev-vdW-DF2": 0.25, "RPBE": 0.44, "ωB97M-V on a cluster": 0.35}], "agreement": {"margin": 0.03, "all methods but RPBE and ωB97M-V on a cluster": {"on_each_member's_sign": {"agree": 2, "disagree": 0}, "on_each_pair's_order": {"agree": 1, "disagree": 0}}, "all methods": {"on_each_member's_sign": {"agree": 2, "disagree": 0}, "on_each_pair's_order": {"agree": 0, "disagree": 0, "too_close_to_tell": 1}}, "HSE06-D3(BJ) against r²SCAN+rVV10": {"on_each_member's_sign": {"agree": 2, "disagree": 0}, "on_each_pair's_order": {"agree": 1, "disagree": 0}, "mean_difference": 0.04, "mean_absolute_difference_as_percent_of_the_mean_size": 17.4, "mean_absolute_difference_in_changes_between_members_as_percent_of_their_mean_size": 0.0}, "rev-vdW-DF2 against r²SCAN+rVV10": {"on_each_member's_sign": {"agree": 2, "disagree": 0}, "on_each_pair's_order": {"agree": 1, "disagree": 0}, "mean_difference": -0.01, "mean_absolute_difference_as_percent_of_the_mean_size": 4.3, "mean_absolute_difference_in_changes_between_members_as_percent_of_their_mean_size": 50.0}, "RPBE against r²SCAN+rVV10": {"on_each_member's_sign": {"agree": 2, "disagree": 0}, "on_each_pair's_order": {"agree": 1, "disagree": 0}, "mean_difference": 0.075, "mean_absolute_difference_as_percent_of_the_mean_size": 50.0, "mean_absolute_difference_in_changes_between_members_as_percent_of_their_mean_size": 575.0}, "ωB97M-V on a cluster against r²SCAN+rVV10": {"on_each_member's_sign": {"agree": 2, "disagree": 0}, "on_each_pair's_order": {"agree": 0, "disagree": 0, "too_close_to_tell": 1}, "mean_difference": 0.105, "mean_absolute_difference_as_percent_of_the_mean_size": 45.7, "mean_absolute_difference_in_changes_between_members_as_percent_of_their_mean_size": 25.0}}}, {"quantity": "the largest rise on the whole way from the reactants to the products, any desorption included, in eV", "methods_and_checks": ["Plane-wave PAW DFT on slabs in the DFT code, with no zero-point terms. A learned potential proposed the structures, r²SCAN+rVV10 converged them, and any other method is a single point on those. This sort of step missed our check against measurements. Against 3 measured activation energies of hydrides' and HCl's sticking on Si(001) and Ge(001), with zero-point terms added and the lowest of our mechanisms for each, r²SCAN+rVV10 was off by 0.33 eV on average (98% of their mean size), and too low in each. On the same structures the error was 0.26 eV (77%) in HSE06-D3(BJ), 0.21 eV (62%) in rev-vdW-DF2, 0.19 eV (57%) in RPBE. An apparent activation energy of sticking is only a rough measure of the saddle's energy from the gas. RPBE has no dispersion term, so can put a state that dispersion binds, as it does a large adsorbed molecule, far too high. The methods' agreement is therefore also counted without it. A value “on a cluster” is a hybrid's on the slab, corrected to the named method on a cluster that is cut from it, and so isn't independent of that hybrid's."], "members": [{"member": "(001)-2×1, at the two atoms of one dimer (bare Ge and bare Ge)", "r²SCAN+rVV10": 0.21, "HSE06-D3(BJ)": 0.25, "rev-vdW-DF2": 0.19, "RPBE": 0.46, "ωB97M-V on a cluster": 0.32}, {"member": "(110), at two bonded surface atoms (bare Ge and bare Ge)", "r²SCAN+rVV10": 0.25, "HSE06-D3(BJ)": 0.29, "rev-vdW-DF2": 0.25, "RPBE": 0.69, "ωB97M-V on a cluster": 0.35}], "agreement": {"margin": 0.03, "all methods but RPBE and ωB97M-V on a cluster": {"on_each_member's_sign": {"agree": 2, "disagree": 0}, "on_each_pair's_order": {"agree": 1, "disagree": 0}}, "all methods": {"on_each_member's_sign": {"agree": 2, "disagree": 0}, "on_each_pair's_order": {"agree": 0, "disagree": 0, "too_close_to_tell": 1}}, "HSE06-D3(BJ) against r²SCAN+rVV10": {"on_each_member's_sign": {"agree": 2, "disagree": 0}, "on_each_pair's_order": {"agree": 1, "disagree": 0}, "mean_difference": 0.04, "mean_absolute_difference_as_percent_of_the_mean_size": 17.4, "mean_absolute_difference_in_changes_between_members_as_percent_of_their_mean_size": 0.0}, "rev-vdW-DF2 against r²SCAN+rVV10": {"on_each_member's_sign": {"agree": 2, "disagree": 0}, "on_each_pair's_order": {"agree": 1, "disagree": 0}, "mean_difference": -0.01, "mean_absolute_difference_as_percent_of_the_mean_size": 4.3, "mean_absolute_difference_in_changes_between_members_as_percent_of_their_mean_size": 50.0}, "RPBE against r²SCAN+rVV10": {"on_each_member's_sign": {"agree": 2, "disagree": 0}, "on_each_pair's_order": {"agree": 1, "disagree": 0}, "mean_difference": 0.345, "mean_absolute_difference_as_percent_of_the_mean_size": 150.0, "mean_absolute_difference_in_changes_between_members_as_percent_of_their_mean_size": 475.0}, "ωB97M-V on a cluster against r²SCAN+rVV10": {"on_each_member's_sign": {"agree": 2, "disagree": 0}, "on_each_pair's_order": {"agree": 0, "disagree": 0, "too_close_to_tell": 1}, "mean_difference": 0.105, "mean_absolute_difference_as_percent_of_the_mean_size": 45.7, "mean_absolute_difference_in_changes_between_members_as_percent_of_their_mean_size": 25.0}}}, {"quantity": "the saddle's energy from the gas, in eV", "methods_and_checks": ["Plane-wave PAW DFT on slabs in the DFT code, with no zero-point terms. A learned potential proposed the structures, r²SCAN+rVV10 converged them, and any other method is a single point on those. This sort of step missed our check against measurements. Against 3 measured activation energies of hydrides' and HCl's sticking on Si(001) and Ge(001), with zero-point terms added and the lowest of our mechanisms for each, r²SCAN+rVV10 was off by 0.33 eV on average (98% of their mean size), and too low in each. On the same structures the error was 0.26 eV (77%) in HSE06-D3(BJ), 0.21 eV (62%) in rev-vdW-DF2, 0.19 eV (57%) in RPBE. An apparent activation energy of sticking is only a rough measure of the saddle's energy from the gas. RPBE has no dispersion term, so can put a state that dispersion binds, as it does a large adsorbed molecule, far too high. The methods' agreement is therefore also counted without it. A value “on a cluster” is a hybrid's on the slab, corrected to the named method on a cluster that is cut from it, and so isn't independent of that hybrid's."], "members": [{"member": "(001)-2×1, at the two atoms of one dimer (bare Ge and bare Ge)", "r²SCAN+rVV10": -0.25, "HSE06-D3(BJ)": -0.38, "rev-vdW-DF2": -0.23, "RPBE": 0.46, "ωB97M-V on a cluster": -0.29}, {"member": "(110), at two bonded surface atoms (bare Ge and bare Ge)", "r²SCAN+rVV10": -0.13, "HSE06-D3(BJ)": -0.27, "rev-vdW-DF2": -0.1, "RPBE": 0.69, "ωB97M-V on a cluster": -0.17}], "agreement": {"margin": 0.03, "all methods but RPBE and ωB97M-V on a cluster": {"on_each_member's_sign": {"agree": 2, "disagree": 0}, "on_each_pair's_order": {"agree": 1, "disagree": 0}}, "all methods": {"on_each_member's_sign": {"agree": 0, "disagree": 2}, "on_each_pair's_order": {"agree": 1, "disagree": 0}}, "HSE06-D3(BJ) against r²SCAN+rVV10": {"on_each_member's_sign": {"agree": 2, "disagree": 0}, "on_each_pair's_order": {"agree": 1, "disagree": 0}, "mean_difference": -0.135, "mean_absolute_difference_as_percent_of_the_mean_size": 71.1, "mean_absolute_difference_in_changes_between_members_as_percent_of_their_mean_size": 8.3}, "rev-vdW-DF2 against r²SCAN+rVV10": {"on_each_member's_sign": {"agree": 2, "disagree": 0}, "on_each_pair's_order": {"agree": 1, "disagree": 0}, "mean_difference": 0.025, "mean_absolute_difference_as_percent_of_the_mean_size": 13.2, "mean_absolute_difference_in_changes_between_members_as_percent_of_their_mean_size": 8.3}, "RPBE against r²SCAN+rVV10": {"on_each_member's_sign": {"agree": 0, "disagree": 2}, "on_each_pair's_order": {"agree": 1, "disagree": 0}, "mean_difference": 0.765, "mean_absolute_difference_as_percent_of_the_mean_size": 402.6, "mean_absolute_difference_in_changes_between_members_as_percent_of_their_mean_size": 91.7}, "ωB97M-V on a cluster against r²SCAN+rVV10": {"on_each_member's_sign": {"agree": 2, "disagree": 0}, "on_each_pair's_order": {"agree": 1, "disagree": 0}, "mean_difference": -0.04, "mean_absolute_difference_as_percent_of_the_mean_size": 21.1, "mean_absolute_difference_in_changes_between_members_as_percent_of_their_mean_size": 0.0}}}, {"quantity": "the adsorption energy, in eV", "methods_and_checks": ["Plane-wave PAW DFT on slabs in the DFT code, with no zero-point terms. A learned potential proposed the structures, r²SCAN+rVV10 converged them, and any other method is a single point on those. This sort of step missed our check against measurements. Against 3 measured activation energies of hydrides' and HCl's sticking on Si(001) and Ge(001), with zero-point terms added and the lowest of our mechanisms for each, r²SCAN+rVV10 was off by 0.33 eV on average (98% of their mean size), and too low in each. On the same structures the error was 0.26 eV (77%) in HSE06-D3(BJ), 0.21 eV (62%) in rev-vdW-DF2, 0.19 eV (57%) in RPBE. An apparent activation energy of sticking is only a rough measure of the saddle's energy from the gas. RPBE has no dispersion term, so can put a state that dispersion binds, as it does a large adsorbed molecule, far too high. The methods' agreement is therefore also counted without it. A value “on a cluster” is a hybrid's on the slab, corrected to the named method on a cluster that is cut from it, and so isn't independent of that hybrid's."], "members": [{"member": "(001)-2×1, at the two atoms of one dimer (bare Ge and bare Ge)", "r²SCAN+rVV10": -0.45, "HSE06-D3(BJ)": -0.63, "rev-vdW-DF2": -0.43, "RPBE": 0.29, "ωB97M-V on a cluster": -0.6}, {"member": "(110), at two bonded surface atoms (bare Ge and bare Ge)", "r²SCAN+rVV10": -0.39, "HSE06-D3(BJ)": -0.55, "rev-vdW-DF2": -0.35, "RPBE": 0.25, "ωB97M-V on a cluster": -0.52}], "agreement": {"margin": 0.03, "all methods but RPBE and ωB97M-V on a cluster": {"on_each_member's_sign": {"agree": 2, "disagree": 0}, "on_each_pair's_order": {"agree": 1, "disagree": 0}}, "all methods": {"on_each_member's_sign": {"agree": 0, "disagree": 2}, "on_each_pair's_order": {"agree": 0, "disagree": 1}}, "HSE06-D3(BJ) against r²SCAN+rVV10": {"on_each_member's_sign": {"agree": 2, "disagree": 0}, "on_each_pair's_order": {"agree": 1, "disagree": 0}, "mean_difference": -0.17, "mean_absolute_difference_as_percent_of_the_mean_size": 40.5, "mean_absolute_difference_in_changes_between_members_as_percent_of_their_mean_size": 33.3}, "rev-vdW-DF2 against r²SCAN+rVV10": {"on_each_member's_sign": {"agree": 2, "disagree": 0}, "on_each_pair's_order": {"agree": 1, "disagree": 0}, "mean_difference": 0.03, "mean_absolute_difference_as_percent_of_the_mean_size": 7.1, "mean_absolute_difference_in_changes_between_members_as_percent_of_their_mean_size": 33.3}, "RPBE against r²SCAN+rVV10": {"on_each_member's_sign": {"agree": 0, "disagree": 2}, "on_each_pair's_order": {"agree": 0, "disagree": 1}, "mean_difference": 0.69, "mean_absolute_difference_as_percent_of_the_mean_size": 164.3, "mean_absolute_difference_in_changes_between_members_as_percent_of_their_mean_size": 166.7}, "ωB97M-V on a cluster against r²SCAN+rVV10": {"on_each_member's_sign": {"agree": 2, "disagree": 0}, "on_each_pair's_order": {"agree": 1, "disagree": 0}, "mean_difference": -0.14, "mean_absolute_difference_as_percent_of_the_mean_size": 33.3, "mean_absolute_difference_in_changes_between_members_as_percent_of_their_mean_size": 33.3}}}, {"quantity": "the reaction energy, in eV", "methods_and_checks": ["Plane-wave PAW DFT on slabs in the DFT code, with no zero-point terms. A learned potential proposed the structures, r²SCAN+rVV10 converged them, and any other method is a single point on those. This sort of step missed our check against measurements. Against 3 measured activation energies of hydrides' and HCl's sticking on Si(001) and Ge(001), with zero-point terms added and the lowest of our mechanisms for each, r²SCAN+rVV10 was off by 0.33 eV on average (98% of their mean size), and too low in each. On the same structures the error was 0.26 eV (77%) in HSE06-D3(BJ), 0.21 eV (62%) in rev-vdW-DF2, 0.19 eV (57%) in RPBE. An apparent activation energy of sticking is only a rough measure of the saddle's energy from the gas. RPBE has no dispersion term, so can put a state that dispersion binds, as it does a large adsorbed molecule, far too high. The methods' agreement is therefore also counted without it. A value “on a cluster” is a hybrid's on the slab, corrected to the named method on a cluster that is cut from it, and so isn't independent of that hybrid's."], "members": [{"member": "(001)-2×1, at the two atoms of one dimer (bare Ge and bare Ge)", "r²SCAN+rVV10": -2.53, "HSE06-D3(BJ)": -2.76, "rev-vdW-DF2": -2.22, "RPBE": -1.34, "ωB97M-V on a cluster": -2.68}, {"member": "(110), at two bonded surface atoms (bare Ge and bare Ge)", "r²SCAN+rVV10": -2.25, "HSE06-D3(BJ)": -2.47, "rev-vdW-DF2": -1.94, "RPBE": -0.94, "ωB97M-V on a cluster": -2.4}], "agreement": {"margin": 0.03, "all methods but RPBE and ωB97M-V on a cluster": {"on_each_member's_sign": {"agree": 2, "disagree": 0}, "on_each_pair's_order": {"agree": 1, "disagree": 0}}, "all methods": {"on_each_member's_sign": {"agree": 2, "disagree": 0}, "on_each_pair's_order": {"agree": 1, "disagree": 0}}, "HSE06-D3(BJ) against r²SCAN+rVV10": {"on_each_member's_sign": {"agree": 2, "disagree": 0}, "on_each_pair's_order": {"agree": 1, "disagree": 0}, "mean_difference": -0.225, "mean_absolute_difference_as_percent_of_the_mean_size": 9.4, "mean_absolute_difference_in_changes_between_members_as_percent_of_their_mean_size": 3.6}, "rev-vdW-DF2 against r²SCAN+rVV10": {"on_each_member's_sign": {"agree": 2, "disagree": 0}, "on_each_pair's_order": {"agree": 1, "disagree": 0}, "mean_difference": 0.31, "mean_absolute_difference_as_percent_of_the_mean_size": 13.0, "mean_absolute_difference_in_changes_between_members_as_percent_of_their_mean_size": 0.0}, "RPBE against r²SCAN+rVV10": {"on_each_member's_sign": {"agree": 2, "disagree": 0}, "on_each_pair's_order": {"agree": 1, "disagree": 0}, "mean_difference": 1.25, "mean_absolute_difference_as_percent_of_the_mean_size": 52.3, "mean_absolute_difference_in_changes_between_members_as_percent_of_their_mean_size": 42.9}, "ωB97M-V on a cluster against r²SCAN+rVV10": {"on_each_member's_sign": {"agree": 2, "disagree": 0}, "on_each_pair's_order": {"agree": 1, "disagree": 0}, "mean_difference": -0.15, "mean_absolute_difference_as_percent_of_the_mean_size": 6.3, "mean_absolute_difference_in_changes_between_members_as_percent_of_their_mean_size": 0.0}}}]}